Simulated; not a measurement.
{"formula": "Ca3EuN2I2", "space_group": "P3m1", "property": "band gap", "method": {"name": "HSE06, without phonons or spin–orbit coupling", "program": "our DFT code", "known_error": "In our tests on three rock-salt chalcogenides of divalent europium, HSE06's gap was 1 to 1.5 eV narrower than the measured one, and we have no test on its other compounds."}, "notes": ["The least direct gap is taken within one spin.", "With divalent europium this gap depends on the code: VASP's is usually about 0.3 eV narrower than our DFT code's.", "Spin–orbit coupling, which is left out, may narrow this gap.", "In our tests on 207 iodides, it took 0.2 eV off the gap in the median, and up to 0.5.", "HSE06's band edges were sought on its k-mesh, at points where the ground state's bands lie at or near their edges, and where its own levels pointed to a narrower gap. So a place that symmetry doesn't fix is usually taken from those bands, and is only rough.", "HSE06 with spin–orbit coupling isn't set up here for magnets.", "Coordinates of k are in the reciprocal axes of the conventional cell.", "The remaining notes are on the crystal's structure and ground state.", "r²SCAN can make the volume of a compound of divalent Eu 5% too small.", "r²SCAN puts europium's filled 4f states too high, so the real gap may be much wider than r²SCAN's.", "The ground state's two gaps alone don't show whether spin–orbit coupling has inverted the bands.", "r²SCAN can choose the wrong magnetic order, or give one to a crystal that really has none."], "caution": "The crystal's structure or ground state is in some doubt; see the notes after the results.", "structure": {"cell": {"a": 3.824, "c": 14.717}, "sites": [["Ca", "1a", 0, 0, 0], ["Ca", "1a", 0, 0, 0.3304], ["Ca", "1b", "1/3", "2/3", 0.4919], ["Eu", "1b", "1/3", "2/3", 0.8295], ["N", "1c", "2/3", "1/3", 0.41], ["N", "1c", "2/3", "1/3", 0.9172], ["I", "1a", 0, 0, 0.6561], ["I", "1b", "1/3", "2/3", 0.1636]], "relaxed_in": "r²SCAN", "starting_structure": "a calculated one from the Open Quantum Materials Database"}, "values": {"band_gap_eV": 1.66, "gap_type": "indirect", "valence_top_at": "near k = (0.21, 0.21, 0.5)", "conduction_bottom_at": "M", "least_direct_gap_eV": 1.74, "least_direct_gap_at": "M", "band_gap_with_spin_orbit_eV": null}, "ground_state": {"method": "r²SCAN", "program": "our DFT code", "energy_above_hull_meV_per_atom": 5, "band_gap_eV": 0.3, "band_gap_with_spin_orbit_eV": 0.15, "magnetic_order": "ferromagnetic", "kind_of_order_is_decided_in_this_method": false}, "notes_on_the_results": {"notes": ["Both edges belong to the majority spin.", "The remaining notes are on the crystal's structure and ground state.", "The magnetic order is undecided, since the lowest states are too close to rank with confidence."]}, "run_times": {"this_property": ["Our DFT code, HSE06 single point with band energies (8 atoms, 72 k-points, bands at 2 k-points, spin-polarised): 2.2 min on 16 vCPUs (Intel Xeon)."]}}